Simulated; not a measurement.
{"formula": "Li2SrZrO4", "space_group": "I-42m", "property": "relaxed structure and formation energy", "method": {"name": "r²SCAN", "program": "dft", "known_error": "On oxides and halides in our tests, it missed measured formation enthalpies by 0.07 eV per atom and volumes by 1% on average. Its competing phases and elements may have used any of our builds. Put on one zero, their energies agreed within 0.13 meV per atom in nine of ten, but about one magnetic run in fifty ended in another state."}, "notes": ["A learned potential took the relaxation's first steps, and DFT finished it. No distortion of lower symmetry was looked for, except any that an order of spins or orbitals brings, so the crystal may be unstable against one.", "The hull is built from a list of measured and predicted phases of these elements, in the same method. Most of those were relaxed by a learned potential and then loosely by DFT, which in a few left the potential's cell as it was.", "In our tests the cohesive energies of 22 transition metals missed by 0.4 eV per atom on average, and a compound carries its elements' errors in proportion.", "The formation energy is relative to bcc Li, fcc Sr (ferromagnetic in r²SCAN, unlike the real metal; the moments lower that metal by about 8 meV per Sr atom), ω-Zr (lower in r²SCAN than its usual form) and O₂ molecules.", "Our list of phases has no other structure of this formula, so none was compared.", "The gap in r²SCAN is typically 20 to 30% too narrow, by our tests."], "values": {"formation_energy_eV_per_atom": -2.912, "energy_above_hull_meV_per_atom": 76, "cohesive_energy_eV_per_atom": 5.66, "band_gap_eV": 5.13, "gap_is_direct": false, "least_direct_gap_eV": 5.69, "density_g_per_cm3": 4.2, "volume_Å3_per_atom": 12.69, "magnetic_order": "none", "dimensions_of_bonding": 3, "is_polar": false, "nearest_neighbours_Å": {"Zr–O": 1.98, "Li–O": 2.03, "Sr–O": 2.5}, "neighbours": {"Li": "4 O at 2.03 Å [LiO₄, with angles of 95 and 147°]", "Sr": "8 O (4 at 2.50 and 4 at 2.81 Å) [distorted SrO₈ triangular dodecahedron]", "Zr": "4 O at 1.98 Å [ZrO₄ tetrahedron]", "O": "1 Zr at 1.98 Å, 2 Li at 2.03 Å and 2 Sr at 2.50 and 2.81 Å"}, "shortest_distances_of_other_pairs_Å": {"Li–Sr": 3.22, "Li–Zr": 3.22, "Li–Li": 3.43, "Sr–Zr": 3.43}, "lowest_mixture_of_other_formulas": [{"formula": "SrZrO3", "space_group": "Pnma", "share_of_atoms": 0.625, "formation_energy_eV_per_atom": -3.592, "structure_is_from": "the Materials Project"}, {"formula": "Li2O", "space_group": "Fm-3m", "share_of_atoms": 0.375, "formation_energy_eV_per_atom": -1.982, "structure_is_from": "the Materials Project"}], "energy_above_that_mixture_meV_per_atom": 76}, "structure": {"cell": {"a": 5.437, "c": 6.869}, "sites": [["Li", "4d", 0, 0.5, 0.25], ["Sr", "2a", 0, 0, 0], ["Zr", "2b", 0, 0, 0.5], ["O", "8i", 0.2104, 0.2104, 0.334]], "relaxed_in": "r²SCAN", "before_relaxation": {"source": "a calculated one from the Alexandria database", "space_group": "I-42m", "cell": {"a": 5.496, "c": 7.021}, "sites": [["Li", "4d", 0, 0.5, 0.25], ["Sr", "2a", 0, 0, 0], ["Zr", "2b", 0, 0, 0.5], ["O", "8i", 0.2115, 0.2115, 0.337]]}}, "notes_on_the_results": {"notes": ["Through its 4 O, Li shares edges with 4 Sr, and corners with 4 Li (Li–O–Li 143°) and 4 Zr. Through its 8 O, Sr shares edges with 8 Li and 2 Zr, and corners with 8 Sr and 4 Zr. Through its 4 O, Zr shares edges with 2 Sr, and corners with 8 Li and 4 Sr.", "No moments survive from a start with parallel spins.", "The band gap is indirect, from a point near k = (0.13, 0.13, 1) to Γ. The least direct gap lies at a point near k = (0.08, 0, 0.08). Here k is in the reciprocal axes of the conventional cell."]}, "run_times": {"relaxation_and_ground_state": ["The learned potential PET-MAD, first guess at the structure, which DFT may not use (8 atoms): 17 s on 4 vCPUs (AMD EPYC).", "r²SCAN single point, 2 runs (8 atoms): 7 s (5×5×5 k-mesh, spin-polarised) and 7 s (7×7×7 k-mesh) on 4 vCPUs (Intel Xeon).", "r²SCAN relaxation (8 atoms, 5×5×5 k-mesh, 5 steps): 13 s on 4 vCPUs (Intel Xeon).", "r²SCAN single point with band energies, 2 runs (8 atoms, 5×5×5 k-mesh): 7 s (bands at 60 k-points) and 10 s (bands at 21 k-points) on 4 vCPUs (Intel Xeon).", "Together these used 4.1 vCPU-minutes."]}}